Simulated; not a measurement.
{"formula": "C10H10AuCl5N2", "space_group": "Ibam", "property": "band gap", "method": {"name": "HSE06, without phonons or spin–orbit coupling, but for the values that name the coupling", "program": "dft", "known_error": ""}, "notes": ["The change that spin–orbit coupling makes to the gap is from HSE06 made self-consistent with it.", "Coordinates of k are in the reciprocal axes of the conventional cell."], "values": {"band_gap_eV": 2.73, "gap_type": "direct", "valence_top_at": "Γ", "conduction_bottom_at": "Γ", "least_direct_gap_eV": 2.73, "band_gap_with_spin_orbit_eV": 2.76, "gap_type_with_spin_orbit": "indirect, but nearly direct", "least_direct_gap_with_spin_orbit_eV": 2.77}, "structure": {"cell": {"a": 7.552, "b": 12.916, "c": 14.613}, "sites": [["N", "8g", 0, 0.2325, 0.25], ["H", "8g", 0, 0.1511, 0.25], ["H", "16k", 0.1226, 0.2342, 0.1236], ["H", "16k", 0.1248, 0.4288, 0.1173], ["Au", "4c", 0, 0, 0], ["C", "8g", 0, 0.443, 0.25], ["C", "16k", 0.0694, 0.2821, 0.1778], ["C", "16k", 0.0689, 0.3888, 0.1755], ["Cl", "4a", 0, 0, 0.25], ["Cl", "8j", 0.1368, 0.8406, 0], ["Cl", "8j", 0.2303, 0.5828, 0]], "relaxed_in": "r²SCAN+rVV10", "starting_structure": "a measured one from the Crystallography Open Database"}, "ground_state": {"method": "r²SCAN+rVV10", "program": "dft", "energy_above_hull_meV_per_atom": 183, "band_gap_eV": 1.81, "band_gap_with_spin_orbit_eV": 1.81, "magnetic_order": "none"}, "notes_on_the_results": {"notes": ["The valence bands are as high at the zone-boundary point k = (0.5, 0.5, 0), to within 0.01 eV."]}, "run_times": {"this_property": ["HSE06 single point with band energies (56 atoms, 3×3×3 k-mesh, bands at 5 k-points): 1.8 min on 32 vCPUs (Intel Xeon).", "HSE06 single point (56 atoms, 16 k-points): 60 s on 32 vCPUs (Intel Xeon).", "HSE06+SOC single point (56 atoms, 16 k-points): 6.0 min on 32 vCPUs (Intel Xeon).", "Together these used 4.7 vCPU-hours."]}}